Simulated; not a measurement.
{"formula": "Hg4TeSe3", "space_group": "Pmn2_1", "property": "electric field gradients and quadrupole couplings", "method": {"name": "r²SCAN+rVV10", "program": "dft", "known_error": "These runs use's own PAW data, which differ from the ground state's."}, "notes": ["The gradients are for atoms at rest. Vzz is the tensor's principal value of largest size. A coupling is the size of eQVzz/h, for the isotope's tabulated quadrupole moment Q (Stone, IAEA, INDC(NDS)-0833, 2021). A site's number counts its element's sites in the structure's order.", "Spin–orbit coupling is left out, which can move the gradients at and beside Hg and Te. In our tests it moved some heavy elements' by next to nothing, and Bi's in Bi₂Se₃ by over half.", "The remaining notes are on the crystal's structure and ground state.", "The ground state's band edges weren't searched for again with spin–orbit coupling, so its gap with that may be too wide. The ground state's two gaps alone don't show whether spin–orbit coupling has inverted the bands."], "caution": "Some of these results are doubtful; see the notes after them.", "structure": {"cell": {"a": 8.812, "b": 7.63, "c": 7.231}, "sites": [["Hg", "2a", 0, 0.1567, 0], ["Hg", "2a", 0, 0.8169, 0.4821], ["Hg", "4b", 0.2425, 0.661, 0.9761], ["Te", "2a", 0, 0.1645, 0.6102], ["Se", "2a", 0, 0.825, 0.1116], ["Se", "4b", 0.2473, 0.3343, 0.1078]], "relaxed_in": "r²SCAN+rVV10", "starting_structure": "a calculated one from the Alexandria database"}, "values": {"sites": {"Hg1": {"Vzz_1e21_V_per_m2": -3.83, "asymmetry": 0.31, "Vzz_axis": "towards a neighbouring Se", "isotope": "201Hg", "quadrupole_coupling_size_MHz": 35.8, "highest_NQR_line_MHz": 18.2}, "Hg2": {"Vzz_1e21_V_per_m2": -2.49, "asymmetry": 0.06, "Vzz_axis": "along a", "isotope": "201Hg", "quadrupole_coupling_size_MHz": 23.3, "highest_NQR_line_MHz": 11.7}, "Hg3": {"Vzz_1e21_V_per_m2": -1.93, "asymmetry": 0.4, "Vzz_axis": "at 23° to its shortest bond (to Se)", "isotope": "201Hg", "quadrupole_coupling_size_MHz": 18.1, "highest_NQR_line_MHz": 9.29}, "Te": {"Vzz_1e21_V_per_m2": 1.99, "asymmetry": 0.36}, "Se1": {"Vzz_1e21_V_per_m2": -2.74, "asymmetry": 0.61}, "Se2": {"Vzz_1e21_V_per_m2": -1.76, "asymmetry": 0.52}}}, "ground_state": {"method": "r²SCAN+rVV10", "program": "dft", "energy_above_hull_meV_per_atom": 27, "magnetic_order": "none"}, "notes_on_the_results": {"notes": ["At Te, Se1 and Se2, a coarser mesh of k-points may change the gradient by up to a quarter, or by 0.04 × 10²¹ V/m² where it is small.", "We haven't compared a gradient at Hg1, Hg2 and Hg3 with measurement, so the known error doesn't cover it.", "The remaining notes are on the crystal's structure and ground state.", "The ground state's bands, in r²SCAN+rVV10, touch or overlap only slightly, and that functional can close a real gap."]}, "run_times": {"this_property": ["r²SCAN+rVV10 single point with electric field gradients (16 atoms, 420 k-points): 96 s on 16 vCPUs (Intel Xeon).", "r²SCAN+rVV10 single point with electric field gradients on a coarser k-mesh as a check (16 atoms, 200 k-points): 2.6 min on 4 vCPUs (Intel Xeon).", "Together these used 36 vCPU-minutes."]}}